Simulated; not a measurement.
{"defect": "interstitial O", "place": "4.4 Å into the ZnO from interface 2, ZnO(11-20) over amorphous Al₂O₃", "stack": "amorphous Al₂O₃ on ZnO(11-20)", "series": ["interstitial O in a stack of amorphous Al₂O₃ on ZnO(11-20), by its depth at interface 2, ZnO(11-20) over amorphous Al₂O₃"], "model": "The clean cell has 253 atoms and is 11.2 × 10.4 Å in the plane. It repeats 13 Å of ZnO and 12 Å of amorphous Al₂O₃, with no vacuum. The periodic stack has 13 Å of ZnO(11-20), at its own lattice, and 12 Å of amorphous Al₂O₃, with two abrupt interfaces and no hydrogen. The glass was melted and quenched between the crystal's faces, with springs to keep the crystal whole, on the learned potential NEP89, and then annealed on the learned potential PET-MAD, while a restraint kept the layers from polarising along the normal. This one was chosen from 8 that r²SCAN relaxed, by their energies, gaps, built-in fields and odd coordinations. r²SCAN aged it by keeping whichever of 210 local disturbances lowered it without ordering the glass further, and relaxed its atoms and its period. One that lowered it by 0.3 eV, at rough settings, wasn't kept. It is one model of many possible local structures. The disorder of so small a cell leaves a built-in field of about 0.7 V/nm in the film, in HSE06, which shifts its levels with depth.", "method": "Plane-wave PAW DFT in our DFT code, with waves that fade out about a cutoff of 510 eV and end at 561, the one k-point (¼, ¼, ¼) and 0.01 eV of Gaussian smearing. The meta-GGA r²SCAN and the screened hybrid HSE06 each relaxed all the atoms, at a fixed lattice. The learned potential PET-MAD, which knows no charge, relaxed 80 starts near this site and proposed 32 forms. Rough neutral single points, and then the relaxed states' orbitals, suggested which charges could be stable with the Fermi level between about -0.3 and 2.8 eV on HSE06's scale below. No charge past ±4 was tried, nor past ±2 in a cell that differs from the clean one only by an O atom or an added H. r²SCAN relaxed the likeliest forms, and some that were built by rule, with the charge +2, +1, 0, −1 or −2. In each charge that it held, it also relaxed any new form among the lowest two that another learned potential found from those forms and 32 or more distortions. That search had two rounds, whose starts and forms are counted together, repeats included. The second had more and other distortions, and handed up to twice as many forms to r²SCAN. HSE06 relaxed the lowest of them and further starts, with the charge +2, +1, 0, −1 or −2. Each charge's lowest state was then solved again, in every functional, with a free spin and a search for lower electronic states. A charge counts only if it stays at the defect. Its periodic images are removed by this study's own solution of Komsa and Pasquarello's model, with a Gaussian charge and a fitted dipole between layers of calculated permittivity, lined up at the far atoms. As a check, HSE06 relaxed each state again in a cell of twice the area, without that search. A layer's band edges are calculated apart, in the same functional on a k-mesh, and lined up by the potential at its inner atoms. They are the bulk material's, and lack a thin layer's confinement, though a monolayer's are those of the lone sheet. A crystal's have r²SCAN's shift from spin–orbit coupling, which nothing else has, and a glass's lie in the tails of its bands. No energy has vibrations or temperature.", "known_errors": "Against 10 measured levels of dangling bonds at Si and SiC under SiO₂, HSE06 was 0.58 eV off on average (28% of the gap). That failed our check, as it did no better between like cases than predicting no change. On Si its +1/0 levels were on average 0.31 eV too low (28%), and its 0/−1 levels 0.13 eV too high (12%). On SiC those of a C adatom over a second-layer C, which may not be the measured centre, were 2.01 eV too high (62%). Against 46 measured levels of main-group defects in bulk crystals, placed in the middle of such stacks' channels, HSE06 gave a value for 43, and was 0.13 eV off on average (7% of the gap). That missed our marks, but beat predicting no change between like cases. Against 24 measured levels of transition metals placed likewise, HSE06 was 0.18 eV off on average (13% of the gap). That passed our check. Against 9 measured levels in insulators, which are less surely assigned, HSE06 gave a value for 7, and was 0.54 eV off on average (8% of the insulator's calculated gap), mostly too low. That missed our marks, but beat predicting no change between like cases. Against 36 measured valence offsets at insulators, HSE06 was 0.73 eV off on average (36% of their size), mostly too low. That missed our marks, but beat predicting no change between like cases. HSE06's isotropic hyperfine couplings were a median of 22% from 9 measured ones. That missed our marks, but beat predicting no change between like cases. This stack's HSE06 barrier for holes from ZnO into amorphous Al₂O₃, as a mean over its interfaces, is 0.93 eV (85%) under the median of 2 laboratories' measurements. A 4×4 k-mesh moved r²SCAN's formation energies of seven defects by up to 0.03 eV (about 1%) in a stack on Si that is 12 Å wide, and a Si vacancy's by 0.18 eV (about 5%) in one of 11 Å. The search for forms had one round unless the method says two, and it can miss a lower one, above all in a glass. After one round, a harder search put some charge over 0.1 eV lower in r²SCAN in 18 of 70 random defects, by 0.55 eV on average (19% of those formation energies) and up to 1.3. After two, a third round did so in 8 of 50 others, by 0.47 eV on average (23% of those formation energies) and up to 1.0. A state with fewer than two unpaired electrons had our DFT code's light search for lower electronic states, and its standard one lowered none of 180 such states. In 139 defects, VASP's r²SCAN levels on the same structures differed by 0.02 eV on average (0.8% of the first layer's HSE06 gap).", "notes": ["At a level outside the gap of ZnO, one of the two charges would in time give its carrier to those bands. It stays at the defect here, since this thin cell's gap is wider or its own atoms hold it."], "conventions": "Edges, levels and orbitals count from each functional's own valence edge of ZnO, where that layer comes nearest to the defect. A formation energy has the Fermi level there, and exchanges atoms with O₂ molecules. Atoms keep their numbers in the clean stack. The near atoms' places count from the defect's centre, with z across the layers. Each is at its periodic image nearest that, so a bond may cross the cell's edge. An IAO charge is an atom's charge in our DFT code's intrinsic atomic orbitals. A distortion includes any shift of whole layers against each other, which so small a cell can exaggerate.", "band_edges_eV": {"HSE06": {"ZnO": {"valence": 0.0, "conduction": 2.52}, "amorphous Al₂O₃": {"valence": -0.57, "conduction": 4.86}}, "HISS": {"ZnO": {"valence": 0.0, "conduction": 3.44}, "amorphous Al₂O₃": {"valence": -0.66, "conduction": 5.85}}, "TASK": {"ZnO": {"valence": 0.0, "conduction": 2.21}, "amorphous Al₂O₃": {"valence": -0.77, "conduction": 5.35}}, "r²SCAN": {"ZnO": {"valence": 0.0, "conduction": 1.24}, "amorphous Al₂O₃": {"valence": -0.66, "conduction": 3.71}}, "G₀W₀ from HSE06, in the bulk crystal, on HSE06's scale, with no like correction to the defect's levels": {"known_error": "G₀W₀'s edges aren't shown to be better than the hybrids'. It has no vertex terms or vibrations, its gap of Si is 1.41 eV, or 26% over the 1.12 measured at room temperature, and a start from r²SCAN made seven crystals' gaps 6 to 15% narrower.", "ZnO": {"valence": -1.18, "conduction": 2.63}}}, "lowest held charges as the Fermi level rises through the gap of ZnO": {"HSE06": ["+1", "0", "−2"], "HISS": ["+1", "0", "−2"], "TASK": ["0", "−2"], "r²SCAN": ["0"]}, "charge_transition_levels": [{"charges": "+1/0", "eV": {"HSE06": 0.64, "HISS": 1.01, "TASK": -0.19, "r²SCAN": -0.16}, "against ZnO": {"in the gap": ["HSE06", "HISS"], "under the valence edge": ["TASK", "r²SCAN"]}, "in_HSE06": {"both_charges_can_be_the_lowest": true, "mass_weighted_distortion_angstrom_root_u": 3.2, "from the edges of ZnO, eV": {"over_valence": 0.64, "under_conduction": 1.89}, "from the edges of amorphous Al₂O₃, eV": {"over_valence": 1.21, "under_conduction": 4.23}, "at the fixed atoms of charge +1": {"vertical_level_eV": 2.04, "relaxation_energy_eV": 1.41}, "at the fixed atoms of charge 0": {"vertical_level_eV": -0.21}, "eV in a cell of twice the area": 0.66}}, {"charges": "0/−1", "eV": {"HSE06": 2.78, "HISS": 3.52, "TASK": 1.3, "r²SCAN": 1.41}, "against ZnO": {"over the conduction edge": ["HSE06", "HISS", "r²SCAN"], "in the gap": ["TASK"]}, "in_HSE06": {"both_charges_can_be_the_lowest": false, "mass_weighted_distortion_angstrom_root_u": 12.2, "note": "The two charges differ in their bonds, so the distortion and any relaxation energy include that rebonding, which may have a barrier.", "from the edges of ZnO, eV": {"over_valence": 2.78, "under_conduction": -0.26}, "from the edges of amorphous Al₂O₃, eV": {"over_valence": 3.36, "under_conduction": 2.08}, "at the fixed atoms of charge −1": {"vertical_level_eV": 0.27, "relaxation_energy_eV": 2.52}, "eV in a cell of twice the area": 2.82}}, {"charges": "0/−2", "eV": {"HSE06": 2.48, "HISS": 3.12, "TASK": 1.24, "r²SCAN": 1.36}, "against ZnO": {"in the gap": ["HSE06", "HISS", "TASK"], "over the conduction edge": ["r²SCAN"]}, "in_HSE06": {"both_charges_can_be_the_lowest": true, "mass_weighted_distortion_angstrom_root_u": 12.9, "note": "The two charges differ in their bonds, so the distortion and any relaxation energy include that rebonding, which may have a barrier.", "from the edges of ZnO, eV": {"over_valence": 2.48, "under_conduction": 0.04}, "from the edges of amorphous Al₂O₃, eV": {"over_valence": 3.05, "under_conduction": 2.38}, "eV in a cell of twice the area": 2.52}}, {"charges": "−1/−2", "eV": {"HSE06": 2.18, "HISS": 2.71, "TASK": 1.19, "r²SCAN": 1.3}, "against ZnO": {"in the gap": ["HSE06", "HISS", "TASK"], "over the conduction edge": ["r²SCAN"]}, "in_HSE06": {"both_charges_can_be_the_lowest": false, "mass_weighted_distortion_angstrom_root_u": 4.2, "note": "The two charges differ in their bonds, so the distortion and any relaxation energy include that rebonding, which may have a barrier.", "from the edges of ZnO, eV": {"over_valence": 2.18, "under_conduction": 0.35}, "from the edges of amorphous Al₂O₃, eV": {"over_valence": 2.75, "under_conduction": 2.69}, "at the fixed atoms of charge −1": {"vertical_level_eV": 3.89, "relaxation_energy_eV": 1.71}, "at the fixed atoms of charge −2": {"vertical_level_eV": 1.06, "relaxation_energy_eV": 1.11}, "eV in a cell of twice the area": 2.23}}], "U = E(q+1) + E(q−1) − 2E(q), in eV, by q": {"0": {"HSE06": 2.15, "HISS": 2.51, "TASK": 1.49, "r²SCAN": 1.58}, "−1": {"HSE06": -0.61, "HISS": -0.81, "TASK": -0.11, "r²SCAN": -0.12}}, "charge_states": [{"charge": "+1", "formation_energy_eV": {"HSE06": 1.24, "HISS": 0.76, "r²SCAN": 1.9}, "in_HSE06": {"net_spin_moment_mu_B": 1, "atoms": [{"atom": "O254", "bonds_angstrom": {"O84": 1.308, "Zn28": 2.07, "Zn20": 2.085}, "bond_angles_degrees": [107.3, 115.2, 137.4], "iao_charge": -0.43}, {"atom": "O84", "bonds_angstrom": {"O254": 1.308, "Zn10": 2.094, "Zn22": 2.114}, "bond_angles_degrees": [109.9, 112.3, 137.3], "iao_charge": -0.44, "iao_charge_in_the_clean_stack": -1.45}, {"atom": "Zn20", "bonds_angstrom": {"O107": 1.909, "O77": 1.931, "O90": 1.937, "O254": 2.085}, "bond_angles_degrees": [90.4, 95.3, 113.2, 114.7, 117.3, 119.8], "iao_charge": 1.45, "iao_charge_in_the_clean_stack": 1.45}, {"atom": "Zn28", "bonds_angstrom": {"O74": 1.918, "O65": 1.921, "O67": 1.946, "O254": 2.07}, "bond_angles_degrees": [90.6, 94.5, 113.3, 115.2, 117.5, 119.3], "iao_charge": 1.45, "iao_charge_in_the_clean_stack": 1.45}], "new_bonds_angstrom": {"Zn20–O254": 2.08, "Zn28–O254": 2.07, "O84–O254": 1.31}, "broken_bonds_angstrom": {"Zn20–O84": 2.89, "Zn28–O84": 2.76}, "largest_move_of_a_host_atom_angstrom": {"within 5 Å": 0.67, "beyond": 0.13}, "hirshfeld_spins": {"O254": 0.44, "O84": 0.41}, "hyperfine_couplings_MHz": [{"atom": "O254", "isotope": "O-17", "isotropic": -46.1, "principal_values": [-213.6, 36.2, 39.1]}, {"atom": "O84", "isotope": "O-17", "isotropic": -39.2, "principal_values": [-197.3, 38.6, 41.0]}, {"atom": "Zn22", "isotope": "Zn-67", "isotropic": -11.5, "principal_values": [-15.3, -14.1, -5.3]}, {"atom": "O108", "isotope": "O-17", "isotropic": -5.6, "principal_values": [-14.6, -1.2, -1.1]}], "localised_orbitals": [{"eV": 1.34, "spin": "down", "filling": 0.0, "share_on_the_near_atoms": 0.94, "largest_shares": {"O254": 0.41, "O84": 0.38}}], "included_correction_for_periodic_images_eV": 0.11, "near_atoms_angstrom": {"O254": [-0.01, -0.15, 0.04], "O84": [0.6, -0.92, -0.82], "Zn20": [-1.98, 0.34, -0.42], "Zn28": [1.34, 0.25, 1.56], "O67": [1.19, 2.16, 1.22], "Zn10": [1.44, 0.24, -2.35], "Zn21": [0.23, 2.74, -0.43], "O90": [-1.68, 2.25, -0.5], "O77": [-2.58, -0.48, 1.22], "O74": [0.27, -0.54, 2.93], "Zn22": [0.27, -2.97, -0.43], "O106": [1.13, 2.12, -2.07], "Zn34": [-1.61, 0.1, 2.85], "O107": [-2.58, -0.44, -2.06], "O65": [3.08, -0.5, 1.25], "O95": [-1.65, -3.09, -0.46], "O78": [1.2, -3.17, 1.23]}}, "change of HSE06's formation energy in a cell of twice the area, eV": -0.02, "higher_forms_without_the_electronic_search": {"r²SCAN": [{"eV_higher": 0.03, "net_spin_moment_mu_B": 1, "new_bonds_angstrom": {"Zn28–O254": 2.02, "Zn34–O254": 2.01, "O74–O254": 1.36}, "broken_bonds_angstrom": {"Zn28–O74": 2.82, "Zn34–O74": 2.79}}]}}, {"charge": "0", "formation_energy_eV": {"HSE06": 1.87, "HISS": 1.77, "r²SCAN": 1.74}, "in_HSE06": {"net_spin_moment_mu_B": 0, "atoms": [{"atom": "O254", "bonds_angstrom": {"O84": 1.435, "Zn28": 1.938, "Zn20": 1.942}, "bond_angles_degrees": [104.8, 111.4, 141.2], "iao_charge": -0.8}, {"atom": "Zn20", "bonds_angstrom": {"O107": 1.929, "O254": 1.942, "O77": 1.96, "O90": 1.982}, "bond_angles_degrees": [93.0, 98.3, 110.9, 116.2, 117.0, 118.9], "iao_charge": 1.46, "iao_charge_in_the_clean_stack": 1.45}, {"atom": "O84", "bonds_angstrom": {"O254": 1.435, "Zn22": 1.941, "Zn10": 1.942}, "bond_angles_degrees": [101.8, 115.2, 142.7], "iao_charge": -0.79, "iao_charge_in_the_clean_stack": -1.45}, {"atom": "Zn28", "bonds_angstrom": {"O254": 1.938, "O65": 1.944, "O74": 1.957, "O67": 1.978}, "bond_angles_degrees": [91.7, 99.9, 113.4, 113.5, 116.7, 119.3], "iao_charge": 1.46, "iao_charge_in_the_clean_stack": 1.45}], "new_bonds_angstrom": {"Zn20–O254": 1.94, "Zn28–O254": 1.94, "O84–O254": 1.43}, "broken_bonds_angstrom": {"Zn20–O84": 2.8, "Zn28–O84": 2.69}, "largest_move_of_a_host_atom_angstrom": {"within 5 Å": 0.74, "beyond": 0.11}, "localised_orbitals": [{"eV": 0.14, "spin": "both", "filling": 1.0, "share_on_the_near_atoms": 0.87, "largest_shares": {"O254": 0.33, "O84": 0.31}}, {"eV": 0.15, "spin": "both", "filling": 1.0, "share_on_the_near_atoms": 0.86, "largest_shares": {"O84": 0.33, "O254": 0.28}}], "included_correction_for_periodic_images_eV": 0.0, "near_atoms_angstrom": {"O254": [0.0, 0.0, 0.0], "O84": [0.6, -0.96, -0.88], "Zn28": [1.28, 0.23, 1.44], "Zn20": [-1.88, 0.25, -0.4], "Zn10": [1.41, 0.18, -2.23], "Zn21": [0.22, 2.62, -0.42], "O67": [1.22, 2.2, 1.26], "O90": [-1.71, 2.22, -0.5], "Zn22": [0.24, -2.82, -0.44], "O77": [-2.63, -0.51, 1.25], "O74": [0.27, -0.55, 2.92], "O106": [1.15, 2.09, -2.08], "Zn34": [-1.6, 0.08, 2.82], "O107": [-2.58, -0.46, -2.06], "O65": [3.07, -0.51, 1.25], "O95": [-1.68, -3.13, -0.46], "O78": [1.18, -3.2, 1.22]}}, "change of HSE06's formation energy in a cell of twice the area, eV": 0.01, "higher_forms_without_the_electronic_search": {"r²SCAN": [{"eV_higher": 0.04, "net_spin_moment_mu_B": 0, "new_bonds_angstrom": {"Zn28–O254": 1.94, "Zn34–O254": 1.94, "O74–O254": 1.47}, "broken_bonds_angstrom": {"Zn28–O74": 2.69, "Zn34–O74": 2.82}}, {"eV_higher": 1.09, "net_spin_moment_mu_B": 2, "new_bonds_angstrom": {"Zn19–O90": 2.1, "Zn20–O254": 1.91, "Zn21–O254": 1.99, "Zn29–O254": 2.0}, "broken_bonds_angstrom": {"Zn20–O90": 3.4}}, {"eV_higher": 1.24, "net_spin_moment_mu_B": 2, "new_bonds_angstrom": {"Zn21–O254": 2.06, "Zn27–O67": 2.14, "Zn28–O254": 1.93, "Zn37–O254": 2.05}, "broken_bonds_angstrom": {"Zn28–O67": 3.27}}]}}, {"charge": "−1", "formation_energy_eV": {"HSE06": 4.66, "HISS": 5.29, "r²SCAN": 3.15}, "in_HSE06": {"net_spin_moment_mu_B": 1, "atoms": [{"atom": "O254", "bonds_angstrom": {"Zn20": 1.892, "Zn21": 1.996, "Zn29": 2.014}, "bond_angles_degrees": [100.1, 123.2, 125.2], "iao_charge": -1.1}, {"atom": "O90", "bonds_angstrom": {"Zn15": 1.867, "Zn29": 2.045, "Zn19": 2.057, "Zn21": 2.067}, "bond_angles_degrees": [95.9, 96.8, 98.2, 98.9, 125.6, 131.8], "iao_charge": -1.22, "iao_charge_in_the_clean_stack": -1.44}, {"atom": "Zn20", "bonds_angstrom": {"O254": 1.892, "O107": 1.933, "O77": 1.998, "O84": 2.004}, "bond_angles_degrees": [89.5, 90.2, 115.0, 115.4, 115.4, 127.3], "iao_charge": 1.46, "iao_charge_in_the_clean_stack": 1.45}], "new_bonds_angstrom": {"Zn19–O90": 2.06, "Zn20–O254": 1.89, "Zn21–O254": 2.0, "Zn29–O254": 2.01}, "broken_bonds_angstrom": {"Zn20–O90": 3.38}, "largest_move_of_a_host_atom_angstrom": {"within 5 Å": 1.06, "beyond": 0.29}, "hirshfeld_spins": {"O254": 0.52, "O90": 0.35}, "hyperfine_couplings_MHz": [{"atom": "O254", "isotope": "O-17", "isotropic": -61.7, "principal_values": [-243.6, 29.1, 29.2]}, {"atom": "O90", "isotope": "O-17", "isotropic": -87.7, "principal_values": [-213.0, -25.1, -25.0]}, {"atom": "O112", "isotope": "O-17", "isotropic": -17.3, "principal_values": [-30.5, -10.8, -10.7]}, {"atom": "Zn20", "isotope": "Zn-67", "isotropic": -14.2, "principal_values": [-15.9, -15.9, -10.8]}], "localised_orbitals": [{"eV": 0.42, "spin": "down", "filling": 1.0, "share_on_the_near_atoms": 0.65, "largest_shares": {"O254": 0.22, "O90": 0.16, "Zn20": 0.05, "O84": 0.05}}, {"eV": 0.46, "spin": "up", "filling": 1.0, "share_on_the_near_atoms": 0.72, "largest_shares": {"O90": 0.22, "O254": 0.2, "Zn21": 0.07, "O89": 0.07}}, {"eV": 0.54, "spin": "up", "filling": 1.0, "share_on_the_near_atoms": 0.56, "largest_shares": {"O90": 0.26, "O254": 0.18, "O112": 0.14, "O216": 0.05}}, {"eV": 0.69, "spin": "down", "filling": 1.0, "share_on_the_near_atoms": 0.78, "largest_shares": {"O254": 0.25, "O90": 0.24, "Zn21": 0.07, "Zn29": 0.07}}, {"eV": 3.54, "spin": "down", "filling": 0.0, "share_on_the_near_atoms": 0.8, "largest_shares": {"O254": 0.41, "O90": 0.27}}], "included_correction_for_periodic_images_eV": 0.11, "near_atoms_angstrom": {"O84": [0.35, -0.74, -0.43], "Zn28": [1.17, 0.13, 1.14], "Zn20": [-1.58, -0.22, -0.41], "O254": [-1.1, 1.44, 0.36], "Zn10": [1.23, 0.11, -1.95], "Zn22": [0.26, -2.71, -0.4], "Zn21": [0.21, 2.73, -0.41], "O67": [1.33, 2.1, 1.23], "O74": [0.28, -0.54, 2.8], "O77": [-2.57, -0.71, 1.25], "O106": [1.14, 2.06, -2.03], "Zn34": [-1.59, 0.12, 2.74], "O107": [-2.53, -0.51, -2.07], "O65": [3.08, -0.52, 1.22], "O78": [1.24, -3.18, 1.24], "O95": [-1.65, -3.2, -0.53], "O90": [-1.78, 3.14, -0.76], "Zn29": [-2.45, 2.73, 1.13], "Zn15": [-2.63, 3.06, -2.42], "Zn19": [-1.62, 5.18, -0.58]}}, "change of HSE06's formation energy in a cell of twice the area, eV": 0.04, "higher_forms_without_the_electronic_search": {"r²SCAN": [{"eV_higher": 0.13, "net_spin_moment_mu_B": 1, "new_bonds_angstrom": {"Zn21–O254": 2.07, "Zn27–O67": 2.09, "Zn28–O254": 1.89, "Zn37–O254": 2.09}, "broken_bonds_angstrom": {"Zn28–O67": 3.25}}, {"eV_higher": 0.22, "net_spin_moment_mu_B": 1, "new_bonds_angstrom": {"Zn21–O254": 1.89, "Zn28–O254": 2.03, "Zn37–O254": 2.05}, "broken_bonds_angstrom": {"Zn21–O67": 3.46}}, {"eV_higher": 0.33, "net_spin_moment_mu_B": 1, "new_bonds_angstrom": {"Zn20–O254": 2.03, "Zn28–O254": 2.09, "Zn29–O254": 2.23, "Zn34–O254": 1.99}}]}}, {"charge": "−2", "formation_energy_eV": {"HSE06": 6.83, "HISS": 8.0, "r²SCAN": 4.45}, "in_HSE06": {"net_spin_moment_mu_B": 0, "atoms": [{"atom": "O254", "bonds_angstrom": {"Zn20": 1.882, "Zn21": 2.056, "Zn29": 2.091, "Zn28": 2.188, "Zn34": 2.21}, "iao_charge": -1.45}, {"atom": "Zn20", "bonds_angstrom": {"O254": 1.882, "O107": 1.943, "O77": 2.033, "O84": 2.037}, "bond_angles_degrees": [85.8, 86.6, 111.9, 112.2, 117.5, 141.0], "iao_charge": 1.43, "iao_charge_in_the_clean_stack": 1.45}, {"atom": "O90", "bonds_angstrom": {"Zn15": 1.851, "Zn29": 1.978, "Zn19": 1.999, "Zn21": 1.999}, "bond_angles_degrees": [91.3, 98.1, 98.6, 100.7, 127.1, 133.7], "iao_charge": -1.44, "iao_charge_in_the_clean_stack": -1.44}], "new_bonds_angstrom": {"Zn19–O90": 2.0, "Zn20–O254": 1.88, "Zn21–O254": 2.06, "Zn28–O254": 2.19, "Zn29–O254": 2.09, "Zn34–O254": 2.21}, "broken_bonds_angstrom": {"Zn20–O90": 3.37}, "largest_move_of_a_host_atom_angstrom": {"within 5 Å": 1.04, "beyond": 0.44}, "localised_orbitals": [{"eV": 1.05, "spin": "both", "filling": 1.0, "share_on_the_near_atoms": 0.78, "largest_shares": {"O254": 0.3, "O90": 0.09, "O84": 0.09, "Zn20": 0.08}}, {"eV": 1.27, "spin": "both", "filling": 1.0, "share_on_the_near_atoms": 0.8, "largest_shares": {"O254": 0.31, "O90": 0.15, "O67": 0.08, "O66": 0.06}}, {"eV": 1.43, "spin": "both", "filling": 1.0, "share_on_the_near_atoms": 0.75, "largest_shares": {"O254": 0.29, "O90": 0.23, "O112": 0.06}}], "included_correction_for_periodic_images_eV": 0.4, "near_atoms_angstrom": {"O84": [0.38, -0.85, -0.51], "Zn28": [1.02, 0.2, 1.1], "Zn20": [-1.56, -0.22, -0.39], "O254": [-0.89, 1.17, 0.69], "Zn10": [1.24, 0.08, -1.95], "Zn21": [0.12, 2.63, -0.35], "Zn22": [0.26, -2.79, -0.41], "O67": [1.4, 2.17, 1.25], "O74": [0.3, -0.58, 2.82], "Zn34": [-1.54, 0.2, 2.56], "O77": [-2.64, -0.79, 1.23], "O106": [1.13, 2.04, -2.0], "O107": [-2.52, -0.51, -2.05], "O65": [3.03, -0.5, 1.21], "O78": [1.24, -3.23, 1.24], "O90": [-1.77, 3.13, -0.76], "Zn29": [-2.34, 2.63, 1.07], "O95": [-1.66, -3.26, -0.57], "Zn15": [-2.61, 3.08, -2.41], "Zn19": [-1.61, 5.11, -0.57]}}, "change of HSE06's formation energy in a cell of twice the area, eV": 0.09, "higher_forms_without_the_electronic_search": {"r²SCAN": [{"eV_higher": 0.2, "net_spin_moment_mu_B": 0, "new_bonds_angstrom": {"Zn20–O254": 2.08, "Zn21–O254": 2.14, "Zn27–O67": 2.04, "Zn28–O254": 1.89, "Zn34–O254": 2.14, "Zn37–O254": 2.18}, "broken_bonds_angstrom": {"Zn28–O67": 3.21}}, {"eV_higher": 0.3, "net_spin_moment_mu_B": 0, "new_bonds_angstrom": {"Zn19–O90": 2.11, "Zn20–O254": 1.92, "Zn21–O254": 1.99, "Zn22–O89": 2.18, "Zn27–O67": 2.15, "Zn28–O254": 1.95, "Zn34–O254": 2.23}, "broken_bonds_angstrom": {"Zn20–O90": 3.3, "Zn21–O89": 2.64, "Zn28–O67": 3.12}}]}}], "to_add_to_HSE06's_formation_energies_eV": {"with O from ZnO that is in equilibrium with the element Zn": 3.1}, "HSE06's levels beyond that range, without the electronic search, eV": {"+2/+1": -1.01}, "charges_tried_and_not_held": {"r²SCAN": {"+2": "a hole lay in the stack's own filled states, wholly or in part"}}, "agreement_of_the_functionals": {"formation_energies_of_one_sign": "4 of 4"}, "run_times": ["r²SCAN relaxation in our DFT code (253 atoms): 73 s on 16 vCPUs (AMD EPYC).", "search of the defect's forms with the learned potential PET-MAD, 2 runs (254 atoms): 358 to 363 s each on 16 vCPUs (AMD EPYC).", "r²SCAN single point with a search for lower states in our DFT code (253 atoms): 106 s on 16 vCPUs (AMD EPYC).", "r²SCAN rough single points on the proposed forms in our DFT code, 6 runs (254 atoms): 125 to 172 s each on 16 vCPUs (AMD EPYC 9755, Intel Xeon 6975P-C).", "r²SCAN relaxation in our DFT code, 44 runs (253 to 254 atoms): 10 to 28 s each on one H100.", "relaxations with a learned potential, and not DFT, 8 runs (254 atoms): 7 to 16 s each on one shared H100.", "r²SCAN single point with a search for lower states in our DFT code, 4 runs (254 atoms): 11 to 15 s each on one H100.", "HSE06 relaxation in our DFT code (253 atoms): 286 s on 16 vCPUs (AMD EPYC).", "HSE06 single point with a search for lower states in our DFT code (253 atoms): 45 s on one H200.", "HSE06 relaxation in our DFT code, 9 runs (254 to 507 atoms): 14 to 121 s each on one H100.", "HSE06 single point with a search for lower states in our DFT code, 9 runs (254 atoms): 33 to 328 s each on one H100.", "HISS single point with a search for lower states in our DFT code, 4 runs (254 atoms): 50 to 84 s each on one H100.", "HISS single point with a search for lower states in our DFT code (253 atoms): 56 s on one H200.", "TASK single point with a search for lower states in our DFT code, 4 runs (254 atoms): 11 to 17 s each on one H100.", "TASK single point with a search for lower states in our DFT code (253 atoms): 144 s on 16 vCPUs (AMD EPYC).", "HSE06 relaxation in our DFT code (506 atoms): 1,159 s on 60 vCPUs (Intel Xeon)."]}